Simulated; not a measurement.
{"formula": "Ca4GeBi", "space_group": "C2/c", "property": "relaxed structure and formation energy", "method": {"name": "r²SCAN", "program": "our DFT code", "known_error": "On alloys and other crystals with few anions or none in our tests, it missed measured formation enthalpies by 0.05 eV per atom and volumes by 1.5% on average. Its competing phases and elements may have used any of our builds. Put on one zero, their energies agreed within 0.13 meV per atom in nine of ten, but about one magnetic run in fifty ended in another state."}, "notes": ["A learned potential took the relaxation's first steps, and DFT finished it. No distortion of lower symmetry was looked for, except any that an order of spins or orbitals brings, so the crystal may be unstable against one.", "The values with spin–orbit coupling rest on a further run, with no atom moved and the spins started along c. All the others leave it out. In our tests on six compounds, our DFT code and VASP differed by 0.01 eV per atom on average in the coupling's effect on the formation energy.", "The hull is built from a list of measured and predicted phases of these elements, in the same method. Most of those were relaxed by a learned potential and then loosely by DFT, which in a few left the potential's cell as it was.", "Without spin–orbit coupling, which lowers free atoms of Tl, Pb, Bi and Po, the cohesive energy is too high.", "The states at the Fermi level are averaged over about 0.1 eV.", "A label such as Ca1 counts that element's sites, in the structure's order.", "The formation energy is relative to fcc Ca, diamond Ge and rhombohedral Bi.", "Our list of phases has no other structure of this formula, so none was compared."], "caution": "Some of these results are doubtful; see the notes after them.", "values": {"formation_energy_eV_per_atom": -0.73, "energy_above_hull_meV_per_atom": 98, "cohesive_energy_eV_per_atom": 3.15, "band_gap_eV": 0.0, "states_at_fermi_level_per_eV_per_atom": 0.22, "unenhanced_sommerfeld_coefficient_mJ_per_K2_per_mol_of_atoms": 0.52, "density_g_per_cm3": 3.78, "volume_Å3_per_atom": 32.35, "magnetic_order": "ferromagnetic", "kind_of_order_is_decided_in_this_method": true, "net_moment_μB_per_formula_unit": 0.38, "formation_energy_with_spin_orbit_eV_per_atom": -0.718, "band_gap_with_spin_orbit_eV": 0.0, "states_at_fermi_level_with_spin_orbit_per_eV_per_atom": 0.19, "dimensions_of_bonding": 3, "is_polar": false, "nearest_neighbours_Å": {"Ca–Ge": 3.04, "Ca–Bi": 3.3}, "neighbours": {"Ca1": "2 Ge at 3.07 and 3.11 Å, 2 Bi at 3.31 and 3.32 Å and 8 Ca at 3.58 to 4.08 Å", "Ca2": "2 Ge at 3.04 and 3.06 Å, 2 Bi at 3.30 and 3.36 Å and 7 Ca at 3.58 to 3.94 Å", "Ge": "8 Ca at 3.04 to 3.11 Å", "Bi": "8 Ca at 3.30 to 3.36 Å"}, "shortest_distances_of_other_pairs_Å": {"Ge–Ge": 3.43}, "lowest_mixture_of_other_formulas": [{"formula": "Ca2Bi", "space_group": "I4/mmm", "share_of_atoms": 0.5, "formation_energy_eV_per_atom": -0.932, "structure_is_from": "the Materials Project"}, {"formula": "Ca2Ge", "space_group": "Pnma", "share_of_atoms": 0.5, "formation_energy_eV_per_atom": -0.723, "structure_is_from": "the Materials Project"}], "energy_above_that_mixture_meV_per_atom": 98}, "structure": {"cell": {"a": 9.634, "b": 13.833, "c": 6.85, "beta": 121.75}, "sites": [["Ca", "8f", 0.1146, 0.1733, 0.0937], ["Ca", "8f", 0.2107, 0.4363, 0.2897], ["Ge", "4e", 0, 0.9988, 0.25], ["Bi", "4e", 0, 0.6362, 0.25]], "relaxed_in": "r²SCAN", "before_relaxation": {"source": "a calculated one from the Alexandria database", "space_group": "C2/c", "cell": {"a": 9.651, "b": 13.898, "c": 6.846, "beta": 121.12}, "sites": [["Ca", "8f", 0.114, 0.1725, 0.0913], ["Ca", "8f", 0.2116, 0.4347, 0.2948], ["Ge", "4e", 0, 0.9985, 0.25], ["Bi", "4e", 0, 0.6354, 0.25]]}}, "notes_on_the_results": {"notes": ["DFT often gives a metal weak moments that the real one lacks, so this one's may not be real.", "Its electrons could fill whole bands, but these overlap the next by at least 0.86 eV."]}, "run_times": {"relaxation_and_ground_state": ["The learned potential PET-MAD, first guess at the structure, which DFT may not use (12 atoms): 13 s on 4 vCPUs (Intel Xeon).", "Our DFT code, r²SCAN single point, 2 runs (12 atoms): 24 s (120 k-points, light settings) and 26 s (24 k-points, spin-polarised) on 4 vCPUs.", "Our DFT code, r²SCAN single point, 11 runs (12 atoms): from 11 s (240 k-points) to 71 s (120 k-points, spin-polarised, light settings) on 16 vCPUs, summing to 6.6 min.", "Our DFT code, r²SCAN relaxation, 4 runs (12 atoms): from 16 s (105 k-points, 4 steps) to 58 s (240 k-points, spin-polarised, 5 steps) on 16 vCPUs (AMD EPYC), summing to 2.5 min.", "Our DFT code, r²SCAN single point with band energies (12 atoms, 240 k-points, bands at 188 k-points, spin-polarised): 75 s on 16 vCPUs (AMD EPYC).", "Our DFT code, r²SCAN single point with density of states (12 atoms, 60 k-points, 480-point k-mesh for the density of states, spin-polarised): 38 s on 16 vCPUs (AMD EPYC).", "Our DFT code, r²SCAN+SOC single point with density of states (12 atoms, 60 k-points, 480-point k-mesh for the density of states): 2.0 min on 16 vCPUs (Intel Xeon).", "Together these used 3.5 vCPU-hours."]}}